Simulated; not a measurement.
{"formula": "CdPaI2F6", "space_group": "Cmmm", "property": "orbital make-up of the electronic states", "method": {"name": "r²SCAN+rVV10, with Löwdin's projections of the states", "program": "our DFT code", "known_error": "In our tests on 61 crystals, our DFT code and VASP agreed within 0.05 eV on a centre and 1 point on a share nine times in ten, but another choice of orbitals often changes a share by 10 to 60% of itself, and typically moves a centre by 0.1 eV, or by 0.3 for an early metal's d and 0.7 for a metal's p."}, "notes": ["Our DFT code projects the states on free atoms' orbitals, made orthogonal by Löwdin's method, and our own script averages over energy, so counts and shares are approximate.", "A shell's centre is the mean energy of the middle 80% of its filled states, over all its element's atoms, and its marks are the means around their 10% and 90% points. Its count includes its share of the bonds, so a formally empty shell has one too.", "What a shell has below the lowest energy that is counted, as in the 2s bands of N, O and F, is left out, so its count can be short.", "In our tests against measurement (in arXiv:1505.05245 and arXiv:2007.11150), r²SCAN put the d states of Zn and Cd 1.6 to 3.2 eV too high.", "Energies are from the Fermi level, and states are counted down to −12 eV, or −17 for Cd 4d. A shell may have gaps between its marks, so its centre is a mean and needn't be a level. Weight in a distant band can pull a mark far out, and the centre too.", "In reality the 5f states of Pa are much changed by spin–orbit coupling and by correlation, which are left out, so their figures are only a rough guide.", "Densities of states are of both spins, and are converged to about 5%, except beside narrow peaks and in dips. Those at the Fermi level are averaged over about 0.1 eV, so beside a steep edge they take in its tail.", "The rest of the states lies in shells that aren't named, such as most elements' outer s, or in no orbital, as between the atoms. Most metals' empty p shells aren't projected on, so their neighbours' counts and shares take in part of that weight.", "The d shell of Pa is wide enough to take in part of the neighbours' states, so its weight in the filled states and at the Fermi level can be too high.", "These states are calculated without spin–orbit coupling, which would split I 5p.", "The remaining notes are on the crystal's structure and ground state.", "Few compounds of Pa have been made, so a missing competing phase is likelier than usual."], "caution": "The crystal's structure or ground state is in some doubt; see the notes after the results.", "structure": {"cell": {"a": 6.339, "b": 11.086, "c": 6.511}, "sites": [["Cd", "2a", 0, 0, 0], ["Pa", "2c", 0.5, 0, 0.5], ["I", "4i", 0, 0.2483, 0], ["F", "4j", 0, 0.3165, 0.5], ["F", "8o", 0.2606, 0, 0.2665]], "relaxed_in": "r²SCAN+rVV10", "starting_structure": "a calculated one from the Alexandria database"}, "values": {"filled_shells": {"Cd 4d": {"electrons_per_atom": 10.0, "centre_eV": -9.03, "lower_mark_eV": -9.3, "upper_mark_eV": -8.1}, "Pa 6d": {"electrons_per_atom": 1.3, "centre_eV": -6.67, "lower_mark_eV": -7.5, "upper_mark_eV": -6.3}, "Pa 5f": {"electrons_per_atom": 1.4, "centre_eV": -5.9, "lower_mark_eV": -6.5, "upper_mark_eV": -4.5}, "I 5p": {"electrons_per_atom": 5.1, "centre_eV": -2.8, "lower_mark_eV": -5.0, "upper_mark_eV": -1.4}, "F 2p": {"electrons_per_atom": 5.4, "centre_eV": -5.95, "lower_mark_eV": -7.1, "upper_mark_eV": -5.0}}, "states_at_the_fermi_level_per_eV_per_atom": 0.055, "mean_states_per_eV_per_atom_in_ranges_from_the_fermi_level": {"−1.5 to 0 eV": 0.084, "−0.3 to 0 eV": 0.044, "0 to 0.3 eV": 0.14, "0 to 1.5 eV": 0.63}, "shares_at_the_fermi_level_percent": {"I 5p": 84, "Pa 5f": 12, "the rest": 4}, "states_at_the_fermi_level_per_eV_per_atom_of_its_element": {"Cd 4d": 0.001, "Pa 6d": 0.0, "Pa 5f": 0.064, "I 5p": 0.23, "F 2p": 0.0}}, "ground_state": {"method": "r²SCAN+rVV10", "program": "our DFT code", "energy_above_hull_meV_per_atom": 82, "magnetic_order": "none"}, "notes_on_the_results": {"notes": ["Within 1.5 eV of the Fermi level the density of states, per eV and atom and averaged over about 0.1 eV, is highest (2.31) at +0.95 eV. It stays above half of that from +0.78 to +1.03 eV. Within 1.5 eV of the Fermi level it is lowest (0.041) at −1.00 eV.", "The remaining notes are on the crystal's structure and ground state.", "In our runs, under 1% of the halogen-rich crystals that began from a measured structure were metals without moments. So the real crystal may distort, split its valences or take moments, and have a gap, though HSE06 seldom opened one in such a metal's own structure."]}, "run_times": {"this_property": ["Our DFT code, r²SCAN+rVV10 single point with density of states (10 atoms, 294 k-points, 1,440-point k-mesh for the density of states): 20 s on 16 vCPUs (AMD EPYC)."]}}